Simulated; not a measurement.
{"what": "The passage of one Nb atom through monolayer GaSe with one Se vacancy in the upper face.", "series": ["Metals through monolayer GaSe with one Se vacancy in the upper face (the metal changes)", "Nb through openings in monolayer GaSe (the opening changes)", "Nb through sheets with one chalcogen vacancy in the upper face (the sheet changes)"], "method": "Plane-wave PAW DFT in our DFT code, with a smooth cutoff about 450 eV, Gaussian smearing of 0.01 eV, a dipole correction and a search for lower electronic states at each minimum and top. Structures, and every value that names no other method, are from r²SCAN+rVV10 on Γ alone, at its own lattice constant. The values of HSE06+rVV10, rev-vdW-DF2, RPBE are single points at those structures, and not their own minima or saddles. HSE06's rVV10 has our DFT code's own fitted damping. RPBE has no dispersion. Each value under energies includes the change that r²SCAN+rVV10 gave on a Γ-centred 3×3 k-mesh. The periodic cell is neutral, with one guest, and the sheet free-standing, with no substrate, metal film or field. Energies are static, with no zero-point or thermal terms, and with collinear spin and no spin–orbit coupling.", "search": "The learned potential PET-MAD-S 1.6 proposed the structures: it dropped the atom on up to ten spots of each face (or of one, where they're alike) and put it at 16 random places in the sheet, all within 2.8 Å of the defect's middle, and relaxed 8 ways through, of which 2 had their minima relaxed in DFT. The minima and tops given here were then relaxed in r²SCAN+rVV10, with every atom free and the cell fixed, the tops by a climbing elastic band. The atom was also dropped into the widest channel, and straight over the potential's best landing, in r²SCAN+rVV10 itself. The path is the lowest over all those hops, which may be joined through copies by symmetry. Hops that looked far lower than the highest weren't climbed. No path was tried on which the atom stays behind in place of one of the sheet's, so a lower route may exist.", "lab_check": "The barriers are unchecked, as we found no measured one for a metal's passage through a known opening. Against related measurements, mostly on supported sheets or bulk crystals, r²SCAN+rVV10 missed two of our marks. Taking a top under the free atom's energy plus 0.3 eV as passable, it gave 4 of 5 reported outcomes (3 of them inferred with DFT's help), but not the only one that was blocked, Au at bilayer silica. For K on graphene it gave a binding 46% (0.46 eV) stronger, and a height just over 7% lower, than those on graphite, against marks of 25% and 7%. It met our marks on 6 bond lengths in graphene's holes (1.2% off on average; 4 are EXAFS fits of N-doped carbon powders) and on adatoms' sites and magnetism (5 of 6 right, but not Co's site).", "known_errors": "The search can miss a lower path or minimum. A second one, with other random starts and twice the effort, moved 5 of 58 random cases' barriers by over 0.1 eV: one down by 0.4 eV (53%), and four up by 8 to 14%. Another learned potential led DFT to a barrier over 0.1 eV lower in 2 of 27 (by 4 to 5%), and to such a deeper minimum in 1 of 28 (by 7% of its binding). Cells about twice as large moved 10 barriers by 0.05 eV on average (1.5% of their mean, but 45% of the smallest), and their binding energies by up to 7%, though the cases that depend most on the k-mesh weren't among them. In 4 cases VASP, on the same structures, differed by up to 0.02 eV in the barrier (at most 8%) and up to 0.13 eV in the binding energy (29% of that one).", "definitions": "A minimum counts if the guest has pulled none of the sheet's atoms from its place and lies within 3.6 Å of the defect's axis, or else only where no other was found. A landing is the lowest such one that an atom dropped from that side relaxed into, which can lie within the sheet, or at which the proposed paths stopped at over 2.9 Å from the middle on that side, if the way from there has the same top. A barrier is the path's top over that landing, so it leaves out the energy to get away again afterwards. The binding energy is the free atom's and the empty sheet's, less that of the deepest minimum that counts, which needn't lie on the path. A height is over the sheet's middle plane, as that lies about the atom. The solid metal is bcc Nb. An atom is out of its place if it has lost over half of its bonds or, except at a landing, if the guest has taken its site. Such exchanges weren't searched for, and can lie much deeper.", "empty_sheet": {"cell": "Ga32Se31", "unstrained_lattice_constant_A": 3.751, "faces_are_alike": false, "widest_straight_channel_radius_to_the_nuclei_A": 2.03, "cell_moment_muB": {"r²SCAN+rVV10": 0.0, "HSE06+rVV10": 0.0, "rev-vdW-DF2": 0.0, "RPBE": 0.0}, "highest_filled_and_lowest_empty_level_from_the_upper_vacuum_eV": {"r²SCAN+rVV10": [-5.81, -3.96], "HSE06+rVV10": [-6.02, -3.8]}, "about": "This is the lowest form that was found from starts near the plain cut. One whose atoms have hopped to other sites could be lower.", "largest_move_as_the_opening_relaxed_A": 0.32}, "free_atom_moment_muB": {"r²SCAN+rVV10": 5.0, "HSE06+rVV10": 5.0, "rev-vdW-DF2": 5.0, "RPBE": 5.0}, "outcome": "A trap lies on the path, out of which the atom has to climb about 3.4 eV in r²SCAN+rVV10, more than the barrier from above. On the way from below the atom meets a trap, out of which it has to climb about 2.8 eV in r²SCAN+rVV10, more than the barrier from that side. A negative barrier means that those single points put the top's structure under the landing's, so that they show no barrier at that structure. In r²SCAN+rVV10 the cell's moment is 1 μB at the upper landing and 5 at the top, so the barrier assumes that the spin changes freely on the way. In r²SCAN+rVV10 the opening holds the atom 4.5 eV more tightly than the perfect sheet does, so getting away costs more than passing.", "energies": {"barrier_from_above_eV": {"r²SCAN+rVV10": 2.23, "HSE06+rVV10": 2.19, "rev-vdW-DF2": 2.2, "RPBE": 2.07}, "barrier_from_below_eV": {"r²SCAN+rVV10": -0.04, "HSE06+rVV10": -0.05, "rev-vdW-DF2": -0.15, "RPBE": -0.11}, "binding_energy_eV": {"r²SCAN+rVV10": 5.77, "HSE06+rVV10": 5.9, "rev-vdW-DF2": 6.13, "RPBE": 5.23}, "top_over_the_free_atom_eV": {"r²SCAN+rVV10": -2.1, "HSE06+rVV10": -2.18, "rev-vdW-DF2": -2.43, "RPBE": -1.71}, "top_over_the_deepest_minimum_eV": {"r²SCAN+rVV10": 3.67, "HSE06+rVV10": 3.72, "rev-vdW-DF2": 3.7, "RPBE": 3.52}, "deepest_minimum_over_the_solid_metal_eV": {"r²SCAN+rVV10": 1.0}, "top_over_the_solid_metal_eV": {"r²SCAN+rVV10": 4.66}, "deepest_minimum_over_an_adatom_on_the_perfect_sheet_eV": {"r²SCAN+rVV10": -4.46, "HSE06+rVV10": -4.57, "rev-vdW-DF2": -4.46, "RPBE": -4.17}, "top_over_an_adatom_on_the_perfect_sheet_eV": {"r²SCAN+rVV10": -0.79, "HSE06+rVV10": -0.85, "rev-vdW-DF2": -0.76, "RPBE": -0.65}}, "agreement": {"barrier_from_above": "The 4 functionals span 0.16 eV (7% of r²SCAN+rVV10's value), and agree on the sign.", "binding_energy": "The 4 functionals span 0.90 eV (16% of r²SCAN+rVV10's value), and agree on the sign.", "top_over_the_free_atom": "The 4 functionals span 0.72 eV (34% of r²SCAN+rVV10's value), and agree on the sign."}, "landing_from_above": {"height_A": 2.81, "nearest_neighbours_A": {"Ga": [2.54, 2.54, 2.87], "Se": [2.72, 2.72]}, "guest_hirshfeld_moment_muB": 0.94, "guest_bader_charge_e": 0.87, "largest_move_of_a_sheet_atom_A": 0.43, "cell_moment_muB": {"r²SCAN+rVV10": 1.0, "HSE06+rVV10": 1.0, "rev-vdW-DF2": 1.0, "RPBE": 1.0}, "highest_filled_and_lowest_empty_level_from_the_upper_vacuum_eV": {"r²SCAN+rVV10": [-5.31, -4.1], "HSE06+rVV10": [-5.59, -3.76]}}, "landing_from_below": {"height_A": -3.97, "nearest_neighbours_A": {"Se": [2.58, 2.59, 2.91], "Ga": [2.84]}, "guest_hirshfeld_moment_muB": 3.18, "guest_bader_charge_e": 0.81, "largest_move_of_a_sheet_atom_A": 0.43, "cell_moment_muB": {"r²SCAN+rVV10": 5.0, "HSE06+rVV10": 5.0, "rev-vdW-DF2": 4.65, "RPBE": 4.91}, "highest_filled_and_lowest_empty_level_from_the_upper_vacuum_eV": {"r²SCAN+rVV10": [-4.61, -4.4], "HSE06+rVV10": [-4.9, -4.29]}}, "deepest_minimum": {"height_A": 0.13, "nearest_neighbours_A": {"Ga": [2.52, 2.53, 2.53, 2.6, 2.6, 2.61], "Se": [2.8]}, "guest_hirshfeld_moment_muB": 0.62, "guest_bader_charge_e": 0.77, "sheet_bonds_opened": ["Ga–Ga from 2.46 to 3.00 Å", "Ga–Ga from 2.46 to 3.02 Å"], "largest_move_of_a_sheet_atom_A": 0.4, "cell_moment_muB": {"r²SCAN+rVV10": 1.0, "HSE06+rVV10": 1.0, "rev-vdW-DF2": 1.0, "RPBE": 1.0}, "highest_filled_and_lowest_empty_level_from_the_upper_vacuum_eV": {"r²SCAN+rVV10": [-5.16, -4.26], "HSE06+rVV10": [-5.49, -4.14]}}, "top_of_the_path": {"height_A": -3.93, "nearest_neighbours_A": {"Se": [2.58, 2.59, 2.8], "Ga": [2.79]}, "guest_hirshfeld_moment_muB": 3.06, "guest_bader_charge_e": 0.85, "largest_move_of_a_sheet_atom_A": 0.46, "cell_moment_muB": {"r²SCAN+rVV10": 4.8, "HSE06+rVV10": 5.0, "rev-vdW-DF2": 3.93, "RPBE": 4.23}, "about_the_moments": "On the finer k-mesh r²SCAN+rVV10 gives the cell 3.88 μB, so these moments, and the splitting of any levels, come partly from the coarser one.", "highest_filled_and_lowest_empty_level_from_the_upper_vacuum_eV": {"r²SCAN+rVV10": [-4.53, -4.51], "HSE06+rVV10": [-4.78, -4.39]}, "energy_of_bending_the_sheet_alone_eV": 0.87}, "path": {"about": "From above to below, in r²SCAN+rVV10, without the finer mesh. Energies count from the landing from above, and the images' include the smearing's entropy.", "steps": [{"minimum_eV": 0.0, "height_A": 2.81, "nearest_neighbours_A": {"Ga": [2.54, 2.54, 2.87], "Se": [2.72, 2.72]}}, {"hop": "climbed", "top_eV": 0.84, "images_height_A": [2.81, 2.7, 2.26, 1.93, 1.5, 1.15, 0.98], "images_eV": [0.0, 0.27, 0.84, 0.53, 0.47, 0.09, -0.25], "images_cell_moment_muB": [1.0, 1.0, 1.0, 1.0, 1.0, 1.0, 1.0]}, {"minimum_eV": -0.25, "height_A": 0.98, "nearest_neighbours_A": {"Ga": [2.42, 2.42, 2.71, 2.72, 2.96, 3.02], "Se": [2.81, 2.81]}}, {"hop": "not climbed, as it looked far lower than the highest"}, {"minimum_eV": 0.12, "height_A": 0.46, "nearest_neighbours_A": {"Ga": [2.45, 2.45, 2.65, 2.65, 2.94], "Se": [2.86]}}, {"hop": "climbed", "top_eV": 1.35, "images_height_A": [0.46, 0.23, -0.03, -0.17, -0.74, -1.48, -1.63, -1.65, -1.58], "images_eV": [0.12, 0.22, -0.1, -0.04, 0.45, 1.35, 0.96, 0.44, -0.61], "images_cell_moment_muB": [1.0, 1.0, 1.0, 1.0, 1.0, 1.0, 1.0, 1.0, 1.0], "its_dips_relaxed": [{"minimum_eV": -0.11, "height_A": -0.03, "nearest_neighbours_A": {"Ga": [2.47, 2.53, 2.6, 2.69, 2.83, 2.88], "Se": [2.7, 2.91, 3.04]}}]}, {"minimum_eV": -0.61, "height_A": -1.58, "nearest_neighbours_A": {"Se": [2.32, 2.66, 2.66], "Ga": [2.69, 2.82, 2.82, 2.95]}}, {"hop": "not climbed, as it looked far lower than the highest"}, {"minimum_eV": -1.09, "height_A": -1.39, "nearest_neighbours_A": {"Se": [2.5, 2.5, 2.53], "Ga": [2.52, 2.79]}}, {"hop": "climbed", "top_eV": 1.69, "images_height_A": [-1.39, -1.46, -1.59, -1.82, -1.52, -1.54, -1.44, -1.53, -1.39], "images_eV": [-1.09, -0.46, 0.91, 1.69, 0.46, -0.09, -0.68, -0.43, -1.09], "images_cell_moment_muB": [1.0, 1.0, 1.0, 1.0, 1.0, 1.0, 1.0, 1.0, 1.0], "its_dips_relaxed": [{"minimum_eV": -0.71, "height_A": -1.43, "nearest_neighbours_A": {"Se": [2.49, 2.52, 2.55], "Ga": [2.59, 2.87]}}]}, {"minimum_eV": -1.09, "height_A": -1.39, "nearest_neighbours_A": {"Se": [2.5, 2.5, 2.53], "Ga": [2.52, 2.79]}}, {"hop": "climbed", "top_eV": 2.26, "images_height_A": [-1.39, -1.61, -2.47, -3.31, -3.47, -3.93, -3.97], "images_eV": [-1.09, -0.07, 0.33, 1.18, 1.28, 2.26, 2.25], "images_cell_moment_muB": [1.0, 1.0, 1.0, 3.0, 3.0, 4.8, 5.0]}, {"minimum_eV": 2.25, "height_A": -3.97, "nearest_neighbours_A": {"Se": [2.58, 2.59, 2.91], "Ga": [2.84]}}], "crosses_this_far_from_the_axis_A": 2.0}, "structures": {"about": "Cartesian positions in Å, from r²SCAN+rVV10, of the guest and of 24 of the sheet's atoms about its way.", "cell": [[15.003, 0.0, 0.0], [-7.501, 12.993, 0.0], [0.0, 0.0, 19.0]], "empty": ["Ga -1.61 0.93 1.16", "Ga -1.81 1.04 -1.29", "Se 0.00 0.00 -2.59", "Se -1.82 3.13 2.33", "Se -1.87 3.25 -2.37", "Ga 0.00 -1.85 1.16", "Ga 0.00 -2.09 -1.29", "Se 1.80 -3.14 2.33", "Se 1.88 -3.25 -2.37", "Ga 1.61 0.93 1.16", "Ga 1.81 1.04 -1.29", "Se 3.62 0.01 2.33", "Ga 0.00 4.33 1.22", "Ga 0.00 4.34 -1.21", "Se 1.82 3.13 2.33", "Se 1.87 3.25 -2.37", "Ga -5.58 1.08 1.24", "Ga -5.61 1.08 -1.19", "Se -3.62 0.01 2.33", "Se -3.75 -0.01 -2.37", "Ga -3.75 -2.16 1.22", "Ga -3.76 -2.17 -1.21", "Se -1.80 -3.14 2.33", "Se -1.88 -3.25 -2.37"], "landing_from_above": ["Nb -0.90 -0.52 2.69", "Ga -1.68 1.17 0.95", "Ga -1.89 1.13 -1.45", "Se 0.01 0.00 -2.52", "Se -1.88 3.22 2.33", "Se -1.87 3.34 -2.51", "Ga 0.18 -2.04 0.96", "Ga 0.04 -2.20 -1.45", "Se 1.85 -3.24 2.33", "Se 1.96 -3.28 -2.51", "Ga 1.35 0.78 1.47", "Ga 1.76 1.01 -1.01", "Se 3.64 -0.03 2.38", "Ga 0.00 4.34 1.22", "Ga -0.01 4.34 -1.22", "Se 1.80 3.17 2.38", "Se 1.87 3.19 -2.25", "Ga -5.57 1.12 1.22", "Ga -5.59 1.07 -1.22", "Se -3.57 -0.05 2.45", "Se -3.79 -0.02 -2.46", "Ga -3.76 -2.17 1.23", "Ga -3.72 -2.15 -1.22", "Se -1.83 -3.06 2.45", "Se -1.91 -3.27 -2.46"], "landing_from_below": ["Nb -1.99 0.78 -3.93", "Ga -1.46 1.13 1.32", "Ga -1.82 1.12 -1.12", "Se 0.02 -0.08 -2.54", "Se -1.87 3.31 2.42", "Se -1.87 3.26 -2.41", "Ga 0.21 -1.93 1.14", "Ga 0.00 -2.27 -1.31", "Se 1.90 -3.27 2.36", "Se 1.92 -3.29 -2.45", "Ga 1.24 0.72 1.24", "Ga 1.79 1.08 -1.14", "Se 3.55 -0.01 2.32", "Ga 0.01 4.37 1.27", "Ga 0.00 4.38 -1.17", "Se 1.79 3.11 2.33", "Se 1.84 3.24 -2.32", "Ga -5.57 1.10 1.26", "Ga -5.71 1.16 -1.17", "Se -3.55 0.05 2.28", "Se -3.82 -0.03 -2.29", "Ga -3.65 -2.13 1.20", "Ga -3.73 -2.28 -1.23", "Se -1.72 -3.12 2.28", "Se -1.90 -3.30 -2.48"], "deepest_minimum": ["Nb 0.11 -0.05 -0.07", "Ga -1.65 0.95 1.42", "Ga -1.80 1.03 -1.45", "Se 0.05 -0.02 -2.86", "Se -1.86 3.23 2.39", "Se -1.88 3.28 -2.40", "Ga -0.07 -2.03 1.50", "Ga -0.10 -2.22 -1.50", "Se 1.86 -3.27 2.43", "Se 1.90 -3.30 -2.41", "Ga 1.74 1.09 1.51", "Ga 1.89 1.19 -1.51", "Se 3.77 0.02 2.44", "Ga 0.02 4.29 1.24", "Ga 0.02 4.31 -1.21", "Se 1.89 3.31 2.50", "Se 1.90 3.38 -2.53", "Ga -5.60 1.09 1.23", "Ga -5.61 1.08 -1.20", "Se -3.73 0.00 2.39", "Se -3.79 -0.02 -2.41", "Ga -3.71 -2.16 1.23", "Ga -3.73 -2.17 -1.22", "Se -1.92 -3.29 2.49", "Se -1.97 -3.33 -2.52"], "top_of_the_path": ["Nb -1.97 0.90 -3.87", "Ga -1.46 1.13 1.35", "Ga -1.84 1.11 -1.09", "Se 0.01 -0.08 -2.55", "Se -1.88 3.32 2.42", "Se -1.87 3.28 -2.40", "Ga 0.23 -1.92 1.14", "Ga 0.00 -2.27 -1.30", "Se 1.90 -3.27 2.37", "Se 1.93 -3.29 -2.46", "Ga 1.23 0.68 1.24", "Ga 1.78 1.08 -1.14", "Se 3.56 -0.01 2.32", "Ga 0.01 4.37 1.27", "Ga 0.01 4.39 -1.17", "Se 1.79 3.10 2.32", "Se 1.84 3.24 -2.32", "Ga -5.56 1.10 1.25", "Ga -5.70 1.15 -1.18", "Se -3.56 0.05 2.29", "Se -3.84 -0.04 -2.35", "Ga -3.65 -2.12 1.19", "Ga -3.73 -2.27 -1.24", "Se -1.71 -3.11 2.27", "Se -1.90 -3.30 -2.48"]}, "run_times": ["relaxation with r²SCAN+rVV10 in our DFT code (4 atoms): 10 s on 8 vCPUs (AMD EPYC).", "starting structures, relaxed by the learned potential PET-MAD-S 1.6 (63 atoms): 33 s on 4 vCPUs (AMD EPYC).", "r²SCAN+rVV10 relaxations in our DFT code, with searches for lower electronic states, 40 runs (63 to 64 atoms): 45 to 1,819 s each on 16 vCPUs (AMD EPYC, Intel Xeon).", "a search for resting places and paths, by the learned potential PET-MAD-S 1.6 (64 atoms): 1,956 s on 8 vCPUs (AMD EPYC).", "r²SCAN+rVV10 climbing elastic band in our DFT code, with a search for lower electronic states at its top, 12 runs (64 atoms): 858 to 2,782 s each on 16 vCPUs (AMD EPYC, AMD EPYC 9755, Intel Xeon).", "single points in our DFT code, with searches for lower electronic states, by r²SCAN+rVV10, rev-vdW-DF2, RPBE, 6 runs (1 to 64 atoms): 61 to 1,355 s each on 16 vCPUs (AMD EPYC).", "HSE06+rVV10 single point in our DFT code, started from r²SCAN+rVV10's, with searches for lower electronic states, 4 runs (64 atoms): 24 to 92 s each on one H100.", "single points in our DFT code, with searches for lower electronic states, by r²SCAN+rVV10 (63 atoms): 41 s on 16 vCPUs (AMD EPYC).", "HSE06+rVV10 single point in our DFT code, started from r²SCAN+rVV10's, with searches for lower electronic states, 2 runs (1 to 63 atoms): 25 to 31 s each on one H200.", "r²SCAN+rVV10 relaxation of the solid metal in our DFT code (1 atoms): 9 s on 8 vCPUs (AMD EPYC)."]}